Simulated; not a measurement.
{"series": "Hf in the voids of amorphous Ta–Si–N with about 2.5 to 3 Ta to each Si", "what_changes": "the share of N", "about": "These values are gathered from the members' own records, and the series may have further members that aren't given here. A pair of members is compared in the methods that have both. The methods disagree on it if two put it in opposite orders, each by more than any stated margin, and it's otherwise too close to tell if one is within that margin. Signs are counted likewise. A percentage is null where the mean size is within the margin. Agreement between methods doesn't show that they're right.", "quantities": [{"quantity": "the mean solution energy of an extra atom that was put into a void, against its element, in eV", "methods_and_checks": ["Plane-wave PAW DFT, on paths that a learned potential proposed, in cells of 100 to 120 atoms that learned potentials quenched. The other methods are single points on them, and PBEsol's and RPBE's are scaled to their own volumes. This missed its check. It rests on three loose measurements of Cu's activation energy, with a mark of 25% on average. The last probably includes the energy of solution, and our mean top over the element is 58% under it. We found no value that we could use for amorphous Ta–N, Ta–Si–N, Ti–Si–N, W–N or a carbide. In 32 scored cases in metallic glasses the same barrier was on average 53% off, and too low in all. So these single hops' barriers and rates shouldn't be taken for those of long-range diffusion. No solution energy was checked. Sites differ, so in nitrides and carbides a case's mean solution energy has a standard error of about 0.24 eV (34% of its typical size), and its mean barrier one of 0.23 eV (18%). In other hosts those are 0.16 eV (26%) and 0.18 eV (16%)."], "members": [{"member": "amorphous Ta₇₅Si₂₅", "note": "In 4 of 6 places it took a host atom's site.", "r²SCAN": 1.7, "PBEsol": 1.62, "RPBE": 1.61}, {"member": "amorphous Ta₅₀Si₂₀N₃₀", "note": "In 1 of 6 places it took a host atom's site. Its record has doubts on 2 of 6 places.", "r²SCAN": -0.88, "PBEsol": -0.98, "RPBE": -0.67}, {"member": "amorphous Ta₃₆Si₁₄N₅₀", "note": "Its record has doubts on 2 of 6 places.", "r²SCAN": -2.09, "PBEsol": -2.28, "RPBE": -1.66}], "agreement": {"margin": 0.05, "all methods": {"on_each_member's_sign": {"agree": 3, "disagree": 0}, "on_each_pair's_order": {"agree": 3, "disagree": 0}}, "PBEsol against r²SCAN": {"on_each_member's_sign": {"agree": 3, "disagree": 0}, "on_each_pair's_order": {"agree": 3, "disagree": 0}, "mean_difference": -0.123, "mean_absolute_difference_as_percent_of_the_mean_size": 7.9, "mean_absolute_difference_in_changes_between_members_as_percent_of_their_mean_size": 2.9}, "RPBE against r²SCAN": {"on_each_member's_sign": {"agree": 3, "disagree": 0}, "on_each_pair's_order": {"agree": 3, "disagree": 0}, "mean_difference": 0.183, "mean_absolute_difference_as_percent_of_the_mean_size": 15.6, "mean_absolute_difference_in_changes_between_members_as_percent_of_their_mean_size": 13.7}}}, {"quantity": "the mean barrier of the lowest single hop that was found from where it came to rest, in eV", "methods_and_checks": ["Plane-wave PAW DFT, on paths that a learned potential proposed, in cells of 100 to 120 atoms that learned potentials quenched. The other methods are single points on them, and PBEsol's and RPBE's are scaled to their own volumes. This missed its check. It rests on three loose measurements of Cu's activation energy, with a mark of 25% on average. The last probably includes the energy of solution, and our mean top over the element is 58% under it. We found no value that we could use for amorphous Ta–N, Ta–Si–N, Ti–Si–N, W–N or a carbide. In 32 scored cases in metallic glasses the same barrier was on average 53% off, and too low in all. So these single hops' barriers and rates shouldn't be taken for those of long-range diffusion. No solution energy was checked. Sites differ, so in nitrides and carbides a case's mean solution energy has a standard error of about 0.24 eV (34% of its typical size), and its mean barrier one of 0.23 eV (18%). In other hosts those are 0.16 eV (26%) and 0.18 eV (16%)."], "members": [{"member": "amorphous Ta₇₅Si₂₅", "note": "In 4 of 6 places it took a host atom's site.", "r²SCAN": 1.73, "PBEsol": 1.58, "RPBE": 1.57}, {"member": "amorphous Ta₅₀Si₂₀N₃₀", "note": "In 1 of 6 places it took a host atom's site. Its record has doubts on 2 of 6 places.", "r²SCAN": 2.17, "PBEsol": 2.2, "RPBE": 2.05}, {"member": "amorphous Ta₃₆Si₁₄N₅₀", "note": "Its record has doubts on 2 of 6 places.", "PBEsol": 2.73, "RPBE": 2.55}]}, {"quantity": "the mean energy at that hop's top, against the guest's element, in eV", "methods_and_checks": ["Plane-wave PAW DFT, on paths that a learned potential proposed, in cells of 100 to 120 atoms that learned potentials quenched. The other methods are single points on them, and PBEsol's and RPBE's are scaled to their own volumes. This missed its check. It rests on three loose measurements of Cu's activation energy, with a mark of 25% on average. The last probably includes the energy of solution, and our mean top over the element is 58% under it. We found no value that we could use for amorphous Ta–N, Ta–Si–N, Ti–Si–N, W–N or a carbide. In 32 scored cases in metallic glasses the same barrier was on average 53% off, and too low in all. So these single hops' barriers and rates shouldn't be taken for those of long-range diffusion. No solution energy was checked. Sites differ, so in nitrides and carbides a case's mean solution energy has a standard error of about 0.24 eV (34% of its typical size), and its mean barrier one of 0.23 eV (18%). In other hosts those are 0.16 eV (26%) and 0.18 eV (16%)."], "members": [{"member": "amorphous Ta₇₅Si₂₅", "note": "In 4 of 6 places it took a host atom's site.", "r²SCAN": 3.44, "PBEsol": 3.2, "RPBE": 3.19}, {"member": "amorphous Ta₅₀Si₂₀N₃₀", "note": "In 1 of 6 places it took a host atom's site. Its record has doubts on 2 of 6 places.", "r²SCAN": 1.29, "PBEsol": 1.21, "RPBE": 1.38}, {"member": "amorphous Ta₃₆Si₁₄N₅₀", "note": "Its record has doubts on 2 of 6 places.", "PBEsol": 0.45, "RPBE": 0.88}]}]}